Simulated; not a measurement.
{"formula": "LaSe", "space_group": "Fm-3m", "property": "relaxed structure and ground state", "method": {"name": "HSEsol", "program": "dft", "in_general": "The crystal is relaxed with density functional theory in a plane-wave PAW code, using HSEsol, a hybrid of PBEsol with a quarter of exact exchange at short range, with spin. DFT starts from a learned potential's guess (PET-MAD or PET-OMat) where that lies near the starting structure, and from the starting structure too where the guess goes far. A few collinear magnetic orders are tried wherever a moment survives, and the relaxation keeps the starting symmetry unless such an order lowers it. All this is at 0 K, for perfectly ordered crystals, without zero-point energy, spin–orbit coupling, a Hubbard U or long-range dispersion forces. Here r²SCAN relaxes each crystal first and searches its magnetic orders. HSEsol then relaxes it again on a coarser k-mesh, and its energy is corrected to the usual mesh by the change that r²SCAN shows between the two. In HSE06, where we tested it, that leaves an error of about 2 meV per atom in an insulator, and up to 20 in a metal. Where both functionals give a crystal no moments and a gap of over 0.15 eV, and r²SCAN shows that the coarser mesh displaces its structure, that is corrected in the same way.", "caveats": ["HSEsol keeps HSE06's screening length, which HSE06's authors chose partly by its agreement with 13 solids' measured band gaps."]}, "notes": ["HSEsol began from r²SCAN's result, and ran on a coarser k-mesh. Its energy is corrected to the usual mesh by the change that r²SCAN shows between the two, which in a metal leaves it uncertain by 5 to 20 meV per atom."], "values": {"volume_Å3_per_atom": 27.31, "density_g_per_cm3": 6.62, "formation_energy_eV_per_atom": -2.248, "band_gap_eV": 0.0, "magnetic_order": "none"}, "structure": {"cell": {"a": 6.023}, "sites": [["La", "4a", 0, 0, 0], ["Se", "4b", 0.5, 0.5, 0.5]], "relaxed_in": "HSEsol", "starting_structure": "a measured one from the Crystallography Open Database", "before_relaxation": {"space_group": "Fm-3m", "cell": {"a": 6.044}, "sites": [["La", "4a", 0, 0, 0], ["Se", "4b", 0.5, 0.5, 0.5]]}}, "measured": ["Measured at an unlisted temperature: a = 6.044 Å (Inorganic Materials (USSR) 5, 217, 1969; COD 1539378). The relaxed volume is 1.0% smaller."], "notes_on_the_results": {"notes": ["Relaxed LaSe: space group Fm-3m, 2 atoms in the primitive cell, 27.31 Å³ per atom, 6.62 g/cm³", "Neighbours: La has 6 Se at 3.01 Å [LaSe₆ octahedron]. Se has 6 La at 3.01 Å.", "Formation energy: −2.248 eV per atom, from double hcp La (space group P6_3/mmc) and trigonal Se (space group P3_121).", "Magnetism: no moments. No lower state with moments came from a search in r²SCAN. HSEsol wasn't started with opposed spins, with which it often opens a gap in a salt whose d levels are partly filled. So such a state may lie lower.", "r²SCAN had relaxed the crystal to 28.46 Å³ per atom.", "Band gap (HSEsol): none, so it is a metal."]}, "run_times": {"this_calculation": ["r²SCAN single point, 6 runs (2 atoms): from 3 s (1,024 k-points, light settings) to 5 s (16×16×16 k-mesh) on 4 vCPUs, summing to 24 s.", "r²SCAN relaxation, 2 runs (2 atoms, 4 steps): 10 s (12×12×12 k-mesh) and 11 s (16×16×16 k-mesh) on 4 vCPUs.", "r²SCAN+U single point, 10 runs: from 3 s (2 atoms, 1,024 k-points, light settings) to 51 s (4 atoms, 512 k-points, spin-polarised, light settings) on 4 vCPUs (Intel Xeon), summing to 3.0 min.", "HSEsol relaxation (2 atoms, 9×9×9 k-mesh, 5 steps): 4.7 min on 16 vCPUs (Intel Xeon).", "Together these used 90 vCPU-minutes."]}}